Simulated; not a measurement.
{"material": "amorphous Co₅₉B₂₉Ga₇C₅", "nominal_atomic_percent": {"B": 29.0, "C": 5.0, "Co": 59.0, "Ga": 7.0}, "how_its_cells_were_made": "The learned potential PET-OMat-S 1.0 cooled 4 melts of about 100 atoms (starting temperature 2500 to 2600 K) at 68 to 71 K/ps, with its pressure corrected to DFT's, to 45% of their starting temperature, and then to 300 K in a few ps. VASP, in r²SCAN at one k-point, with collinear spin from a ferromagnetic start, then relaxed each glass's atoms and volume at 0 K. So fast a quench leaves more disorder than a real glass has, and the composition may really crystallise or unmix.", "cell": "Number 3 of 4. One cell's values scatter about the glass's.", "atoms_in_the_cell": {"B": 29, "C": 5, "Co": 58, "Ga": 7}, "structure": {"method": "A learned potential's quench, relaxed in r²SCAN by VASP.", "cubic_cell_side_angstrom": 9.671, "positions_angstrom": {"B": [[2.55, 4.55, 0.27], [4.19, 1.01, 0.15], [6.73, 0.84, 5.54], [3.44, 9.44, 8.59], [2.21, 5.57, 8.16], [6.87, 9.53, 2.95], [2.64, 4.09, 5.04], [8.54, 9.21, 2.53], [7.02, 0.2, 9.61], [8.35, 4.63, 6.81], [0.73, 4.59, 0.24], [6.23, 3.68, 4.24], [3.86, 6.24, 3.56], [3.41, 7.2, 1.05], [9.64, 3.44, 7.08], [3.68, 9.48, 3.03], [0.03, 1.6, 0.27], [0.33, 0.63, 5.45], [5.3, 4.73, 6.81], [6.41, 2.49, 1.66], [8.1, 1.6, 9.15], [3.05, 3.66, 1.91], [3.29, 4.6, 3.36], [9.42, 2.77, 2.11], [0.28, 8.88, 3.44], [3.24, 1.25, 6.08], [2.35, 1.91, 7.47], [5.44, 3.42, 8.15], [5.0, 0.93, 5.93]], "C": [[0.58, 6.42, 5.56], [1.02, 6.43, 2.53], [2.53, 8.01, 6.3], [1.28, 1.76, 2.67], [7.37, 6.88, 5.12]], "Co": [[2.03, 7.98, 2.65], [1.37, 2.39, 5.79], [1.39, 2.93, 1.04], [1.64, 6.33, 0.65], [3.93, 3.05, 0.15], [7.62, 3.1, 7.9], [7.03, 0.74, 7.56], [5.35, 9.06, 9.07], [4.17, 8.87, 6.72], [3.3, 7.99, 4.56], [1.72, 3.56, 8.36], [2.17, 1.21, 9.26], [6.73, 8.48, 6.08], [8.38, 2.07, 5.86], [7.09, 7.64, 3.47], [4.97, 3.35, 2.61], [3.41, 6.2, 6.42], [8.67, 3.48, 0.36], [5.39, 0.6, 1.83], [1.23, 7.13, 7.33], [5.91, 2.72, 6.09], [4.74, 7.73, 2.51], [0.74, 0.29, 1.71], [0.1, 1.64, 7.91], [1.8, 0.05, 6.89], [3.97, 5.38, 1.5], [4.24, 5.06, 8.56], [5.87, 5.51, 3.04], [6.12, 4.26, 0.55], [3.32, 7.4, 8.71], [1.28, 4.87, 6.32], [6.66, 1.76, 3.75], [6.97, 5.05, 5.51], [2.0, 0.57, 4.09], [9.53, 5.15, 8.31], [3.13, 1.58, 2.12], [3.98, 2.13, 4.47], [8.3, 9.49, 4.61], [5.31, 9.42, 4.31], [1.75, 3.33, 3.45], [3.56, 3.47, 6.73], [6.08, 1.93, 9.49], [0.91, 8.25, 5.16], [4.37, 1.46, 7.82], [9.09, 6.43, 4.02], [5.34, 6.93, 4.91], [7.94, 1.28, 1.57], [4.61, 4.6, 4.87], [7.13, 8.43, 1.19], [9.42, 7.6, 1.73], [1.85, 5.89, 4.14], [3.32, 9.12, 0.97], [8.89, 9.46, 9.45], [8.6, 6.61, 6.46], [9.39, 1.69, 3.71], [7.64, 3.66, 2.72], [0.17, 4.86, 2.14], [6.9, 5.32, 8.19]], "Ga": [[9.02, 8.99, 7.07], [7.77, 5.88, 1.61], [5.62, 6.76, 0.36], [9.26, 4.01, 4.57], [1.33, 8.55, 9.38], [5.48, 7.04, 7.5], [8.48, 7.15, 9.0]]}}, "density": {"method": "The volume that VASP's r²SCAN gave after the learned potential's quench.", "known_error": "Against 31 measured amorphous metals it was 3% high on average, and its root-mean-square error in a change was 9%.", "g_per_cm3": 7.86}}